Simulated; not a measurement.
{"material": "amorphous Ge₄₂Ti₂₇Nb₁₉Hf₁₂ oxide", "nominal_atomic_percent": {"Ge": 13.57, "Hf": 3.88, "Nb": 6.14, "O": 67.69, "Ti": 8.72}, "how_its_cells_were_made": "The learned potential PET-MAD-S 1.6 cooled 6 melts of about 100 atoms (starting temperature 3200 to 3900 K) at 71 to 86 K/ps, with its pressure corrected to DFT's, to 45% of their starting temperature, and then to 300 K in a few ps. VASP, in r²SCAN+rVV10 without spin, then relaxed each glass's atoms and volume at 0 K. Springs kept the hot anions from pairing. So fast a quench leaves more disorder than a real glass has, and the composition may really crystallise or unmix.", "cell": "Number 6 of 6. One cell's values scatter about the glass's.", "atoms_in_the_cell": {"Ge": 14, "Hf": 4, "Nb": 6, "O": 69, "Ti": 9}, "structure": {"method": "A learned potential's quench, last relaxed in r²SCAN+rVV10 by our DFT code.", "cubic_cell_side_angstrom": 11.071, "positions_angstrom": {"Ge": [[6.01, 10.13, 2.47], [3.63, 6.37, 5.73], [8.64, 7.39, 0.06], [9.6, 2.72, 9.93], [0.36, 0.17, 5.3], [5.41, 7.31, 7.97], [1.25, 2.05, 2.85], [9.28, 9.75, 8.87], [0.94, 10.4, 9.8], [7.48, 7.66, 5.69], [0.54, 8.81, 7.1], [2.59, 3.56, 5.02], [4.4, 1.69, 1.99], [2.54, 6.36, 1.69]], "Hf": [[4.82, 8.42, 10.87], [8.59, 4.64, 4.74], [5.23, 4.68, 3.06], [6.3, 2.46, 10.83]], "Nb": [[6.32, 5.53, 10.74], [9.93, 2.79, 6.92], [9.08, 9.65, 3.66], [10.32, 6.88, 2.62], [6.85, 0.68, 7.73], [8.48, 5.61, 8.12]], "O": [[10.45, 5.86, 8.78], [9.97, 9.39, 7.3], [10.42, 6.59, 0.5], [7.67, 10.29, 8.62], [5.55, 3.0, 1.81], [6.8, 3.88, 4.22], [1.85, 0.85, 9.74], [7.7, 6.43, 4.53], [3.58, 10.77, 5.15], [7.38, 4.56, 6.62], [10.33, 10.87, 9.69], [10.6, 9.54, 2.42], [2.31, 5.15, 5.76], [1.82, 5.37, 0.43], [6.77, 7.5, 10.98], [9.92, 7.91, 4.14], [8.86, 3.66, 8.54], [7.71, 10.47, 2.66], [5.02, 5.56, 5.03], [4.19, 3.23, 4.36], [2.53, 9.78, 2.69], [0.37, 1.17, 1.63], [5.77, 2.11, 6.44], [8.47, 7.18, 7.1], [4.51, 6.29, 9.98], [1.81, 5.43, 8.85], [5.77, 5.71, 1.46], [1.4, 9.24, 8.57], [0.78, 7.16, 6.69], [2.7, 2.28, 6.24], [9.36, 8.39, 9.92], [5.87, 7.79, 6.34], [7.87, 9.21, 5.07], [10.84, 2.15, 8.83], [3.32, 0.64, 7.84], [3.37, 5.32, 2.81], [1.32, 0.65, 3.93], [2.79, 2.24, 2.07], [1.18, 3.41, 3.94], [5.22, 3.94, 10.0], [8.47, 1.47, 7.18], [5.08, 0.48, 3.01], [3.8, 6.68, 7.48], [5.72, 1.28, 9.14], [8.68, 7.74, 1.8], [3.09, 7.76, 4.89], [6.55, 6.04, 8.54], [0.74, 3.6, 7.14], [8.23, 1.76, 10.4], [9.53, 2.82, 5.14], [10.53, 3.85, 10.91], [5.32, 8.69, 8.94], [5.7, 10.77, 6.71], [7.35, 4.05, 0.22], [5.75, 9.84, 0.82], [5.29, 8.94, 3.52], [4.59, 4.31, 7.38], [3.5, 7.66, 1.08], [9.83, 11.05, 4.61], [2.81, 3.11, 8.99], [9.81, 4.92, 6.54], [4.57, 1.3, 0.26], [8.34, 5.89, 10.12], [1.19, 9.73, 0.29], [9.81, 5.21, 3.2], [1.12, 6.94, 2.57], [1.09, 9.71, 5.7], [0.22, 1.2, 6.67], [3.66, 10.04, 10.22]], "Ti": [[3.57, 9.31, 4.08], [0.64, 5.49, 7.43], [0.31, 5.4, 10.5], [1.73, 2.1, 8.05], [3.78, 0.58, 9.72], [3.75, 4.83, 8.89], [0.99, 10.43, 1.93], [5.79, 3.9, 5.99], [4.22, 0.9, 6.28]]}}, "density": {"method": "The volume that VASP's r²SCAN+rVV10 gave after the learned potential's quench.", "known_error": "It was 4% from the measured density (root mean square) in 45 oxide glasses and dense films.", "g_per_cm3": 4.68}, "thermal_conductivity": {"method": "Calculated by the harmonic theory of Allen and Feldman, in r²SCAN+rVV10 without spin, by our plane-wave PAW DFT code. That relaxed the cell's atoms again at its volume, to 0.003 eV/Å, and found its force constants by perturbation theory, at 500 eV and Γ. They were interpolated to 4×4×4 wavevectors, with the long-ranged forces of the Born charges. A mode's diffusivity sums its couplings to the others by the heat flux, and we gave that sum's delta function a Gaussian's standard deviation of 1.1 meV, which is four spacings of the lower half of the modes. The modes have Bose–Einstein statistics, and the structure is frozen at every temperature. Anharmonicity, the long free paths of sound waves, any electrons' heat and a film's interfaces are left out.", "known_error": "It usually reads low, and it failed its check on films. For about 55 bulk oxide glasses at room temperature, it gave a median 0.8 of the measured value, and 0.65 to 1.1 for eight in ten. About a quarter of those were measured as diffusivities, which we multiplied by our own heat capacities. For 19 oxide and nitride films the median was 0.8 too, but that range was 0.5 to 1.6, and it predicted the changes between one laboratory's films no better than assuming none. In–Zn and In–Ga–Zn oxides read 0.45 to 0.75, and no oxide of Hf or Zr could be checked. Other temperatures are nearly unchecked, and the cold values can be much lower still, as Si₃N₄'s was at 100 K.", "at_300_k_w_per_m_k": 0.72, "along_x_y_and_z_at_300_k_w_per_m_k": [0.822, 0.665, 0.673], "by_temperature_w_per_m_k": {"100 K": 0.38, "150 K": 0.511, "200 K": 0.602, "250 K": 0.67, "300 K": 0.72, "400 K": 0.787, "500 K": 0.826, "600 K": 0.85}}, "dielectric_response": {"method": "Perturbation theory in r²SCAN+rVV10 by our DFT code, on a shifted 2×2×2 mesh, with the ions' part from the harmonic modes at Γ. One soft mode can dominate that part in a cell.", "known_error": "These weren't themselves checked against measurements. In 356 oxide cells both constants were a median 2% above those of a method in VASP, whose static constant erred by about 25% against measured oxides. That one was 1.6 to 1.8 times too high for five of nine films with much La or Zr, and only 0.4 to 0.6 of the four highest measured constants, those of Nb₂O₅, SrTa₂O₆, LaLuO₃ and a bismuth borate.", "electronic_dielectric_constant": 3.92, "static_dielectric_constant": 14.0, "mean_born_charges_e": {"Ge": 3.7, "Hf": 5.03, "Nb": 5.52, "O": -2.15, "Ti": 4.77}}, "run_times": ["r²SCAN+rVV10 relaxation, perturbation theory with a field and Allen–Feldman sums in our DFT code (102 atoms): 609 s on 16 vCPUs (AMD EPYC)."]}